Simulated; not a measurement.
{"formula": "Sr5MgZn2", "space_group": "I4/mcm", "property": "magnetic moments under pressure", "method": {"name": "r²SCAN, from cells of slightly less and more volume with the shape and atoms relaxed, at 0 K", "program": "dft", "known_error": "In our tests of r²SCAN on three strongly magnetic metals, the net moment's fall with pressure was within 12% of the measured one in two of them, but three times too small in YFe₂, and in 29 crystals whose d ln m/d ln V was 1 or more, another meta-GGA found no magnetic order in half, and typically differed by a factor of two in the rest."}, "caution": "The crystal's structure or ground state is in some doubt; see the notes after the results.", "structure": {"cell": {"a": 8.718, "c": 16.266}, "sites": [["Sr", "4c", 0, 0, 0], ["Sr", "16l", 0.1688, 0.6688, 0.14], ["Mg", "4a", 0, 0, 0.25], ["Zn", "8h", 0.3908, 0.8908, 0]], "relaxed_in": "r²SCAN", "starting_structure": "a calculated one from the Alexandria database"}, "values": {"log_moment_slope_with_log_volume": -2.23, "hydrostatic_bulk_modulus_GPa": 18.7}, "ground_state": {"method": "r²SCAN", "program": "dft", "energy_above_hull_meV_per_atom": 17, "magnetic_order": "ferromagnetic", "kind_of_order_is_decided_in_this_method": false}, "notes_on_the_results": {"notes": ["With 2% less and more volume (steps of 0.02 in ln V), and the shape and atoms relaxed, in the same magnetic order, the pressure changes by +0.39 and −0.36 GPa, which is a bulk modulus of 18.7 GPa. Each 1% of volume changes a by 0.22% and c by 0.55%.", "The integral of the spin density's size, which is 0.16 μB per atom, changes by +3.54% when squeezed and by −5.40% when stretched, so d ln m/d ln V is −2.23. The net moment changes by −0.031 and +0.051 μB per formula unit.", "The remaining notes are on the crystal's structure and ground state.", "The magnetic order is undecided, since a rougher run with opposed spins, which are slight within the atomic spheres, ended near or below parallel spins and wasn't followed up. DFT often gives a metal weak moments that the real one lacks, so this one's may not be real."]}, "run_times": {"this_property": ["r²SCAN relaxation in a fixed cell, 7 runs (16 atoms, 147 k-points, spin-polarised): from 42 s (1 step) to 99 s (3 steps) on 16 vCPUs (AMD EPYC), summing to 8.1 min."]}}